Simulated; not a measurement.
{"formula": "CaPtSi", "space_group": "P2_1/c", "property": "Seebeck coefficient against doping and temperature", "of": {"carriers": "electrons"}, "method": {"name": "Boltzmann equation at a constant relaxation time, on r²SCAN's bands with spin–orbit coupling", "program": "The DFT code and BoltzTraP2 26.3.1", "known_error": "In our tests on six undoped semimetals at 300 K, it had the wrong sign in four, and missed the measured coefficients by 9 to 177 μV/K. In later tests with the DFT code on ScAs and WSi₂, whose bands overlap by over 1 eV, it had the right signs, and missed their small coefficients by up to 7 μV/K. Our only test on a doped crystal whose bands overlap by over 0.1 eV in r²SCAN was Cu₃SbSe₄, which is really a semiconductor, and there it missed measured coefficients by up to 340 μV/K."}, "notes": ["Each mass is that of one parabolic band with as many electrons and the same conductivity or Seebeck coefficient. Those are of the electrons alone, and count the undoped crystal's own among them.", "The values without an axis are for grains of all orientations side by side. In so low a symmetry the axes are the conductivity's principal ones, which are found anew at each doping and temperature.", "While one sign of carrier conducts, the coefficient depends on how the relaxation time changes with energy, and not on its length. The second set of values has scattering in proportion to the density of states, which in doped crystals missed measurements by more, nearly always falling short, and sometimes had the wrong sign. Among undoped semimetals it had the measured sign in CoSi, NbP, NbAs, TaAs and ScAs, but on r²SCAN's bands not in Fe₂VAl.", "Doping only moves the Fermi level in the static crystal's bands, which is crude at 10²¹ per cm³. Phonon drag and polarons are left out, and whether the crystal can be so doped or so heated isn't calculated.", "The remaining notes are on the crystal's structure and ground state.", "A real form can lie above another if it is made at high pressure or temperature. DFT can also misrank two forms, as r²SCAN puts rutile above anatase, and hcp Co above bcc."], "caution": "Some of these results are doubtful; see the notes after them.", "values": {"seebeck_coefficient_microvolt_per_K": null}, "structure": {"cell": {"a": 5.935, "b": 5.9, "c": 7.699, "beta": 117.79}, "sites": [["Ca", "4e", 0.2039, 0.1299, 0.3868], ["Pt", "4e", 0.3759, 0.6078, 0.3095], ["Si", "4e", 0.2381, 0.6221, 0.5556]], "relaxed_in": "r²SCAN", "starting_structure": "a calculated one from the Materials Project"}, "ground_state": {"method": "r²SCAN", "program": "dft", "energy_above_hull_meV_per_atom": 23, "magnetic_order": "none"}, "notes_on_the_results": {"notes": ["The interpolation puts a band edge 53 meV beyond every calculated level, which is more than our check allows. So the figures are only a guide, and aren't counted as this crystal's values.", "The undoped crystal's own electrons and holes change the coefficient by 10 μV/K or more up to 10²¹ per cm³ at 300 K, up to 10²¹ at 600 K and up to 10²¹ at 900 K, and the second set's often at heavier doping and lower temperature too. Those values, of which some even have their sign reversed, hang on the overlap, and on giving electrons and holes the same relaxation time.", "The bands have an overlap of 0.67 eV, against an overlap of 0.78 eV without spin–orbit coupling. A narrow gap or an overlap can change much with the method, and these results with it.", "Within 0.3 eV of their bottom, the conduction bands have minima at a point near k = (0.18, 0, −0.05) (2 valleys), at a point near k = (0.21, 0, −0.49) (2 valleys, 0.11 eV higher) and at a point near k = (0.24, 0, −0.15) (2 valleys, 0.25 eV higher). Here k is in the reciprocal axes of the conventional cell. Valleys with a barrier of under 15 meV between them count as one.", "BoltzTraP2 interpolated the bands from 840 k-points that symmetry leaves distinct, and misses further points in and around the overlap by about 8 meV.", "If the real crystal has a gap, even HSE06 may leave it too narrow or closed, since the structure was relaxed without one, which can move the bonds that set it.", "The undoped values hang on the overlap, and the coefficient above all on the assumption that electrons and holes have the same relaxation time.", "No doping that was calculated gives the coefficient the carriers' own sign, so they have no power factor.", "The remaining notes are on the crystal's structure and ground state.", "The crystal lies 23 meV per atom above another structure of this formula, one from the Materials Project in space group P2_13."]}, "run_times": {"this_property": ["r²SCAN+SOC single point with band energies, 5 runs (12 atoms, 252 k-points): from 45 s (bands at 53 k-points) to 97 s (bands at 268 k-points) on 16 vCPUs (AMD EPYC), summing to 6.2 min.", "BoltzTraP2, band interpolation and Boltzmann transport (12 atoms, 11 bands, 840 irreducible k-points): 29 s on 4 vCPUs (AMD EPYC).", "BoltzTraP2, band interpolation and search for valleys (12 atoms, 11 bands, 840 irreducible k-points): 23 s on 4 vCPUs (AMD EPYC).", "Together these used 1.7 vCPU-hours."]}}